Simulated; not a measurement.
{"material": "amorphous SiO₂/largely crystalline HfO₂ with an oxide layer of 75% P and 25% Nb", "family": "dipole layers between amorphous silica and largely crystalline hafnia", "design": {"dopant": "Nb", "codopant": "P", "share": 75}, "added_cations_1e14_per_cm2": {"Nb": 1.81, "P": 5.44}, "method": "Learned potentials made this structure. NEP89 quenched the two films, and PET-MAD relaxed them, and then, with every mass set to 25 u, melted the middle of the stack at 5000 K, held it at 3200 K for 4.5 ps, cooled it to 1400 K in 9 ps and then to 100 K, and relaxed it. r²SCAN at 500 eV (PAW, Γ point, dipole correction) then relaxed it for up to 12 steps, towards 0.12 eV/Å. Atoms tagged 0 stayed where the potentials put them, and those tagged 2 moved as one body. The undoped stacks' and crystalline oxides' values were calculated beforehand in the DFT code, with the same PAW files. A threshold shift is the vacuum step of a blank, which is the same stack with a layer of HfO₂, less this stack's. Each film's order is measured by the strongest Bragg peak of its outermost 12 cations, which is 1 in a perfect crystal. With only that many atoms, even a glass has a sizeable peak by chance. They are mostly atoms that are held during the melt, so either film can be less ordered nearer the layer. A cell counts only if a chain of bonds to oxygen joins the silica to the hafnia. By our own rule, a bond is within 1.25 times the sum of two covalent radii, or 3.1 Å for Ag, Cd, Hg, Tl, Pb, Bi and Po. This test wasn't applied to the blank's cells, or to those of the check against measurements. In trials with P alone, no chain of bonds joined the silica to the hafnia in 3 of 16 cells. The shift of such a cell is that of two separate faces with the oxide between them, and not of a bonded gate stack.", "check_against_measurements": "This method missed its check: for six elements, differences between mean shifts were 0.32 V off, where 0.25 was allowed and predicting no change gives 0.44. That supports a large change's direction, and not its size. The other quantities are unchecked. No measured shift was compared for Nb. No measured shift was compared for P.", "limits": "There is no silicon channel, gate metal or fixed charge, and the layer was put at the interface by hand. The potentials have no explicit long-range electrostatics. PET-MAD's energies favour large dipoles more than r²SCAN's do, so it probably exaggerates differences between layers. The slab's free faces can set its gap. The melt's height is fixed by an assumed volume for each oxide, which the added thickness mostly repeats.", "zero_of_the_shifts": "The blank only adds HfO₂ to HfO₂, which should shift nothing, yet its vacuum step lies 0.26 ± 0.05 V from that of the stack with no layer, for an unknown cause. So the zero of these shifts is unsure by about that much, and those from the blank were mostly more negative than the measured ones.", "threshold_shift_of_all_cells_V": {"mean": -0.595, "standard_error": 0.086, "cells": 114, "mean_from_the_stack_with_no_layer": -0.318}, "r2SCAN": {"vacuum_step_hafnia_less_silica_eV": -1.575, "slab_gap_eV": 2.89, "highest_filled_state_shares": {"O": 0.95, "Si": 0.01, "Hf": 0.04, "P": 0.0, "Nb": 0.0}, "lowest_empty_state_shares": {"O": 0.33, "Si": 0.0, "Hf": 0.05, "P": 0.01, "Nb": 0.61}, "threshold_shift_V": -0.121, "largest_force_left_eV_per_angstrom": 0.11, "dopants": {"Nb": {"effective_coordination_number": 5.07, "oxygen_bond_angstrom": 1.957, "share_of_its_oxygens_on_Si": 0.08, "share_of_its_oxygens_on_Hf": 0.83}, "P": {"effective_coordination_number": 3.91, "oxygen_bond_angstrom": 1.535, "share_of_its_oxygens_on_Si": 0.3, "share_of_its_oxygens_on_Hf": 0.57}}, "strongest_Bragg_peak_of_the_outermost": {"Hf": 1.0, "Si": 0.6}, "fewest_bonds_to_cut_to_part_the_films": 6, "Si_O_Si_bridges": 44, "oxygens_on_one_Si": 9, "O_O_bonds": 0}, "structure_from_the_learned_potentials": {"cell_angstrom": [10.5, 10.5, 30.0], "elements": "O O O O O Si Si O O O O O O O Si O O Si O O O Si Si Si Si O O Si O O O Si O Si O O O O O O O Si O O O Si O Si O O Si Si O O Si O Si O O Si Si O O O Si O Si O O Si O Si O O O O Hf Hf O Hf Hf O O O O O O O O Hf O O Hf Hf O Hf O Hf Hf O O O Hf O Hf Hf O Hf O Hf O O O O Hf O Hf Hf O Hf O Hf O Hf O O O O O O O O O O O O O O O Hf Hf Hf O O O O O O P P P O O O O O O P O O O O P O Nb Nb O O O O P O", "tags": "0001000011000001111000010111010011111001001001101011111011010011100111102112122122111112222121222111112112221121221212221112111222121122212121121111111111111111111111111111", "positions_angstrom": [[8.595, 2.858, 5.14], [7.49, 2.323, 7.45], [4.572, 2.184, 7.734], [4.926, 6.788, 11.517], [8.938, 7.068, 8.391], [7.246, 3.088, 6.041], [4.482, 1.883, 6.145], [7.182, 4.684, 6.324], [7.94, 0.737, 11.843], [3.57, 2.546, 10.707], [0.291, 10.341, 7.804], [3.583, 8.041, 5.688], [9.866, 8.601, 6.098], [5.073, 6.066, 6.252], [10.054, 2.414, 5.742], [8.208, 6.041, 10.666], [9.848, 4.413, 11.985], [4.239, 1.809, 9.344], [5.74, 2.11, 10.017], [5.875, 2.416, 5.461], [7.478, 7.368, 6.29], [3.532, 6.531, 6.292], [8.811, 2.454, 8.372], [4.58, 8.342, 11.771], [6.568, 6.095, 6.827], [8.554, 4.159, 8.891], [1.938, 8.391, 10.125], [5.063, 2.762, 11.409], [2.935, 6.519, 7.813], [3.609, 5.017, 9.695], [10.207, 0.818, 5.404], [3.209, 9.513, 6.276], [4.89, 4.33, 11.853], [9.01, 10.059, 11.716], [3.759, 9.639, 14.978], [5.3, 3.795, 15.987], [9.078, 1.214, 9.309], [2.65, 5.409, 5.478], [6.499, 6.269, 8.448], [3.24, 0.52, 9.512], [4.184, 0.282, 5.9], [2.167, 3.931, 6.019], [1.092, 5.9, 9.55], [8.343, 9.506, 7.917], [10.048, 2.59, 7.352], [8.073, 5.771, 9.068], [5.836, 2.032, 12.624], [9.527, 10.202, 8.814], [7.538, 5.545, 15.525], [0.786, 3.398, 5.316], [3.977, 5.514, 11.206], [2.642, 9.438, 13.901], [9.613, 9.542, 10.285], [4.457, 8.96, 10.281], [1.414, 6.946, 10.787], [2.064, 4.099, 7.654], [3.126, 9.393, 9.471], [3.202, 8.668, 12.594], [1.741, 9.798, 5.68], [9.278, 5.96, 11.872], [8.673, 8.107, 7.122], [3.147, 9.31, 7.878], [0.023, 6.988, 11.638], [9.458, 7.21, 15.302], [7.116, 9.063, 13.455], [3.262, 2.797, 5.615], [2.335, 5.307, 8.724], [5.769, 8.991, 12.602], [0.863, 6.855, 17.274], [7.263, 1.509, 13.29], [8.386, 8.763, 12.468], [0.245, 10.005, 6.214], [4.056, 2.809, 24.793], [6.995, 2.816, 17.342], [5.211, 8.815, 16.972], [1.615, 2.808, 24.854], [9.528, 1.151, 20.744], [2.764, 4.557, 24.428], [9.264, 8.057, 22.839], [0.666, 1.006, 16.837], [0.176, 6.307, 23.329], [9.305, 9.812, 24.79], [4.719, 6.21, 21.192], [2.667, 9.88, 21.136], [8.519, 2.672, 13.15], [5.214, 9.729, 21.262], [0.652, 2.832, 17.534], [9.304, 2.812, 24.792], [6.863, 2.809, 24.847], [2.763, 1.057, 24.427], [6.544, 1.06, 23.029], [10.258, 4.713, 19.246], [8.01, 4.559, 24.421], [4.023, 4.38, 20.587], [1.614, 9.806, 24.852], [0.177, 2.809, 23.324], [9.267, 1.066, 22.836], [1.161, 3.166, 19.366], [4.052, 0.834, 20.641], [6.973, 7.009, 17.658], [2.334, 4.925, 19.601], [0.071, 2.848, 21.138], [2.763, 8.056, 24.43], [5.353, 2.743, 21.081], [0.906, 6.424, 19.22], [5.426, 6.31, 23.319], [6.54, 4.56, 23.03], [8.011, 8.058, 24.422], [8.293, 1.074, 19.028], [6.402, 5.056, 17.251], [4.016, 1.06, 22.842], [10.405, 6.392, 21.16], [6.864, 6.31, 24.845], [4.057, 9.812, 24.799], [8.899, 8.191, 20.695], [4.015, 8.063, 22.842], [1.465, 9.624, 19.544], [8.013, 1.06, 24.419], [1.292, 1.058, 23.038], [0.179, 9.807, 23.323], [10.311, 8.218, 19.273], [8.894, 4.869, 20.715], [9.827, 9.742, 16.628], [5.426, 2.809, 23.32], [5.208, 4.038, 18.955], [7.61, 4.503, 19.009], [8.003, 2.878, 20.856], [1.29, 4.56, 23.042], [1.616, 6.307, 24.86], [4.059, 6.31, 24.796], [3.39, 0.079, 18.886], [6.864, 9.81, 24.847], [2.881, 2.55, 20.364], [10.434, 9.85, 21.183], [9.261, 4.565, 22.837], [4.012, 4.563, 22.84], [9.305, 6.308, 24.801], [7.582, 9.085, 19.006], [1.292, 8.054, 23.041], [4.047, 8.117, 20.78], [5.425, 9.81, 23.324], [3.796, 10.394, 16.827], [2.082, 0.459, 13.375], [6.542, 8.06, 23.03], [6.001, 0.775, 19.422], [7.228, 0.03, 14.096], [0.492, 2.36, 12.741], [0.548, 0.977, 19.24], [9.84, 3.449, 13.239], [5.538, 7.576, 17.768], [6.068, 2.469, 16.093], [10.21, 4.082, 14.497], [1.685, 9.514, 17.365], [8.459, 6.156, 13.272], [4.759, 6.293, 17.314], [2.514, 6.127, 11.692], [6.938, 2.258, 14.876], [7.323, 10.447, 19.559], [0.079, 1.076, 14.831], [1.356, 8.695, 14.595], [2.378, 7.729, 19.723], [7.864, 6.542, 20.753], [0.629, 0.96, 13.439], [10.368, 10.446, 12.573], [6.724, 2.871, 19.451], [0.37, 8.324, 16.208], [7.864, 10.258, 21.025], [5.206, 7.893, 19.221], [5.252, 1.254, 16.494], [2.47, 1.256, 16.307], [8.174, 6.649, 14.722], [7.157, 7.833, 14.556]]}, "structure_after_r2SCAN": {"cell_angstrom": [10.5, 10.5, 30.0], "elements": "O O O O O Si Si O O O O O O O Si O O Si O O O Si Si Si Si O O Si O O O Si O Si O O O O O O O Si O O O Si O Si O O Si Si O O Si O Si O O Si Si O O O Si O Si O O Si O Si O O O O Hf Hf O Hf Hf O O O O O O O O Hf O O Hf Hf O Hf O Hf Hf O O O Hf O Hf Hf O Hf O Hf O O O O Hf O Hf Hf O Hf O Hf O Hf O O O O O O O O O O O O O O O Hf Hf Hf O O O O O O P P P O O O O O O P O O O O P O Nb Nb O O O O P O", "tags": "0001000011000001111000010111010011111001001001101011111011010011100111102112122122111112222121222111112112221121221212221112111222121122212121121111111111111111111111111111", "positions_angstrom": [[8.595, 2.858, 5.14], [7.49, 2.323, 7.45], [4.572, 2.184, 7.734], [5.015, 6.753, 11.483], [8.938, 7.068, 8.391], [7.246, 3.088, 6.041], [4.482, 1.883, 6.145], [7.182, 4.684, 6.324], [8.016, 0.73, 11.781], [3.636, 2.538, 10.69], [0.291, 10.341, 7.804], [3.583, 8.041, 5.688], [9.866, 8.601, 6.098], [5.073, 6.066, 6.252], [10.054, 2.414, 5.742], [8.248, 6.094, 10.653], [9.997, 4.539, 11.868], [4.333, 1.809, 9.343], [5.823, 2.184, 9.993], [5.875, 2.416, 5.461], [7.478, 7.368, 6.29], [3.532, 6.531, 6.292], [8.811, 2.454, 8.372], [4.796, 8.332, 11.655], [6.568, 6.095, 6.827], [8.549, 4.16, 8.899], [2.061, 8.415, 10.121], [5.123, 2.794, 11.391], [2.935, 6.519, 7.813], [3.608, 5.018, 9.703], [10.207, 0.818, 5.404], [3.209, 9.513, 6.276], [4.89, 4.334, 11.874], [9.16, 10.12, 11.693], [4.118, 9.955, 14.691], [5.702, 4.075, 15.861], [9.076, 1.211, 9.304], [2.65, 5.409, 5.478], [6.499, 6.269, 8.448], [3.441, 0.467, 9.562], [4.184, 0.282, 5.9], [2.167, 3.931, 6.019], [1.114, 5.932, 9.554], [8.343, 9.506, 7.917], [10.048, 2.59, 7.352], [8.077, 5.776, 9.063], [5.934, 2.076, 12.588], [9.527, 10.202, 8.814], [8.003, 5.686, 15.498], [0.786, 3.398, 5.316], [4.005, 5.524, 11.205], [2.944, 9.673, 13.696], [9.68, 9.535, 10.264], [4.648, 8.851, 10.128], [1.498, 6.995, 10.76], [2.064, 4.099, 7.654], [3.27, 9.358, 9.456], [3.439, 8.792, 12.441], [1.741, 9.798, 5.68], [9.389, 6.067, 11.791], [8.673, 8.107, 7.122], [3.147, 9.31, 7.878], [0.105, 7.118, 11.577], [9.762, 7.507, 15.156], [7.275, 9.145, 13.43], [3.262, 2.797, 5.615], [2.335, 5.307, 8.724], [6.026, 8.945, 12.453], [1.319, 7.12, 17.068], [7.396, 1.58, 13.187], [8.631, 8.866, 12.56], [0.245, 10.005, 6.214], [4.648, 3.122, 24.576], [7.429, 3.069, 17.174], [5.579, 9.056, 16.66], [2.206, 3.121, 24.636], [10.088, 1.463, 20.527], [3.355, 4.871, 24.21], [9.855, 8.37, 22.622], [1.092, 1.305, 16.642], [0.767, 6.62, 23.112], [9.896, 10.126, 24.572], [5.288, 6.525, 20.952], [3.228, 10.194, 20.915], [8.679, 2.714, 12.872], [5.777, 10.037, 21.048], [1.198, 3.136, 17.325], [9.895, 3.125, 24.574], [7.454, 3.123, 24.629], [3.354, 1.371, 24.21], [7.135, 1.373, 22.811], [10.815, 5.001, 19.04], [8.601, 4.872, 24.203], [4.568, 4.69, 20.386], [2.206, 10.119, 24.635], [0.769, 3.122, 23.106], [9.858, 1.379, 22.618], [1.73, 3.469, 19.148], [4.594, 1.128, 20.409], [7.38, 7.308, 17.415], [2.894, 5.228, 19.395], [0.648, 3.147, 20.926], [3.354, 8.37, 24.212], [5.945, 3.058, 20.879], [1.465, 6.717, 19.01], [6.017, 6.623, 23.102], [7.131, 4.873, 22.812], [8.602, 8.372, 24.204], [8.815, 1.403, 18.828], [6.8, 5.325, 17.138], [4.607, 1.373, 22.624], [10.977, 6.699, 20.947], [7.455, 6.623, 24.627], [4.648, 10.125, 24.581], [9.465, 8.5, 20.49], [4.606, 8.377, 22.625], [2.002, 9.925, 19.326], [8.604, 1.373, 24.201], [1.883, 1.372, 22.82], [0.77, 10.12, 23.105], [10.853, 8.51, 19.063], [9.467, 5.167, 20.509], [10.259, 10.019, 16.58], [6.017, 3.122, 23.103], [5.723, 4.311, 18.774], [8.127, 4.798, 18.835], [8.589, 3.17, 20.661], [1.881, 4.873, 22.824], [2.208, 6.62, 24.642], [4.65, 6.623, 24.578], [3.872, 0.41, 18.654], [7.456, 10.124, 24.63], [3.451, 2.859, 20.171], [11.002, 10.156, 20.97], [9.852, 4.879, 22.619], [4.604, 4.877, 22.622], [9.896, 6.622, 24.583], [8.115, 9.397, 18.763], [1.883, 8.367, 22.823], [4.596, 8.427, 20.565], [6.016, 10.124, 23.106], [4.17, 10.645, 16.576], [2.318, 0.633, 13.089], [7.133, 8.374, 22.813], [6.537, 1.066, 19.214], [7.29, 0.127, 14.053], [0.676, 2.511, 12.544], [1.06, 1.278, 19.018], [9.964, 3.525, 13.07], [5.951, 7.876, 17.521], [6.439, 2.737, 15.972], [10.276, 4.085, 14.374], [2.158, 9.776, 17.16], [8.674, 6.29, 13.226], [5.149, 6.574, 17.195], [2.568, 6.178, 11.697], [7.247, 2.434, 14.734], [7.863, 10.743, 19.338], [0.402, 1.237, 14.659], [1.686, 8.96, 14.462], [2.912, 8.033, 19.53], [8.442, 6.844, 20.545], [0.866, 1.123, 13.239], [10.549, 10.61, 12.433], [7.276, 3.151, 19.282], [0.725, 8.588, 16.067], [8.428, 10.556, 20.798], [5.687, 8.312, 18.959], [5.592, 1.565, 16.42], [2.849, 1.49, 15.992], [8.488, 6.84, 14.662], [7.36, 7.925, 14.543]]}, "notes_on_the_results": {"note": "This is one small cell. Its step scatters from cell to cell by 0.6 to 1.2 V, depending on the layer, so only the mean of many is a prediction. A state's shares are as the DFT code divides it among the atoms, and another division would give other shares. In 30 of the 114 cells in the mean, cutting 3 bonds or fewer would part the two films. The other 84 have a mean shift of −0.62 ± 0.10 V."}, "run_times": ["melt and quench of 2 cells with the learned potential PET-MAD, 64 runs (172 atoms): 2,128 to 6,033 s each on 4 vCPUs (AMD EPYC, Intel Xeon).", "r²SCAN relaxation, 127 runs (172 atoms): 105 to 955 s each on 16 vCPUs (AMD EPYC, Intel Xeon).", "HSE06 single point, 3 runs (172 atoms): 422 to 523 s each on 16 vCPUs (AMD EPYC, Intel Xeon)."]}